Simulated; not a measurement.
{"formula": "Mg3HgS4", "space_group": "P-43m", "property": "point defect", "of": {"defect": "Li on Hg's site"}, "method": {"name": "r²SCAN supercell at one k-point, searched from several starting structures in PBEsol, corrected for its size, and set against HSE06's band edges", "program": "VASP 6.6.1, with our DFT code for the band edges and the permittivity, and pydefect 0.10.1 for the correction", "known_error": "Twenty-four acceptors' levels were 0.26 eV from measured ones on average, and mostly too deep, and localised holes were up to 0.8 eV too deep; formation energies were 0.5 eV off for Schottky and Frenkel pairs, nearly all in halides, and a like calculation of neutral oxygen vacancies was 0.8 eV off."}, "notes": ["This Li has no valence electron left to give once the defect's charge is −1, so at +1 the further holes are on the host's atoms. Only the nearest neighbours are listed, so longer bonds may be left out. HSE06 often makes so wide a gap too narrow, by a few tenths of an eV or, in the widest, by over 2 eV, so levels may lie further from one edge or both than is given, and one just inside the true gap may be missed. The edges' error also passes into the formation energies of charged states, and of those with a shallow or localised carrier.", "The remaining notes are on the crystal's structure and ground state.", "The gap in r²SCAN is typically 20 to 30% too narrow, by our tests."], "caution": "Some of these results are doubtful; see the notes after them.", "values": {"host_band_gap_eV": 2.98, "stable_charges": [1, 0, -1], "transition_levels": [{"charges": "+1/0", "above_valence_band_eV": null, "below_conduction_band_eV": null}, {"charges": "0/-1", "above_valence_band_eV": 0.87, "below_conduction_band_eV": 2.1, "kind": "hole localised at the defect"}], "formation_energy_with_fermi_level_at_valence_band_top_eV": {"+1": 0.96, "0": 1.13, "-1": 2.0}, "formation_energy_with_fermi_level_in_mid_gap_eV": 0.51, "growth_for_these_energies": {"favours_the_defect": "most", "chemical_potentials_from_elements_at_0_K_eV": {"Li": -2.27, "Hg": -0.48}, "in_equilibrium_with": ["the phases into which the crystal would decompose, in its place", "elemental S", "solid HgS from the Materials Project", "solid Li₂S from the Materials Project"]}, "unpaired_electrons": {"+1": 0, "0": 1, "-1": 0}, "capture_of_a_carrier": {"charge_before": 0, "captures": "electron", "zero_phonon_line_eV": 2.11, "relaxation_energy_eV": 0.81, "mean_phonon_energy_meV": 29, "huang_rhys_factor": 27.9, "classical_barrier_to_nonradiative_capture_eV": 0.52, "emission_peak_if_radiative_eV": 1.29, "emission_width_at_300_K_eV": 0.51}}, "structure": {"cell": {"a": 5.724}, "sites": [["Mg", "3c", 0, 0.5, 0.5], ["Hg", "1a", 0, 0, 0], ["S", "4e", 0.2587, 0.2587, 0.2587]], "relaxed_in": "r²SCAN", "starting_structure": "a calculated one, made by putting other elements into a structure from the Materials Project or the Crystallography Open Database and relaxing it with the learned potential PET-OMat"}, "ground_state": {"method": "r²SCAN", "program": "our DFT code", "energy_above_hull_meV_per_atom": 34, "magnetic_order": "none"}, "notes_on_the_results": {"notes": ["Charges from +3 to −1 were calculated, in a supercell of 48 atoms whose images lie 9.9 Å apart. There, at one mean-value k-point, away from Γ, VASP relaxed 15 defect structures with PBEsol, and then, with r²SCAN, the best at each charge that the defect held. A relaxation stops, often at its first step in the second functional, once it is predicted to gain under 4 meV more in the first or 8 meV in the second, and that gain is counted. One that runs out of steps may have up to 50 meV left. The size correction (after Kumagai and Oba) uses a static permittivity of 8.5.", "Aligned by the mean electrostatic potential, HSE06's valence-band top lies 0.41 eV below r²SCAN's, and its conduction-band bottom 0.17 eV above r²SCAN's, whose gap is 2.40 eV with the supercell's settings. These values leave out spin–orbit coupling, which narrows the ground state's gap by 0.02 eV. Unless it is said below, a deep level stays put while those edges move, so its depth changes by that edge's shift.", "The level (+1/0) isn't settled, since if the localised hole comes out too deep, it comes out too near the valence band. The crossing (+1/−1) doesn't depend on that, and lies 0.52 eV above the valence-band top. At the level (0/−1) the hole is localised on a single S (one with 1 Li and 3 Mg neighbours). Its energy is taken from the orbital that it empties, in the distorted cell with that orbital filled, since r²SCAN would spread it out, and moves with the valence-band top from r²SCAN to HSE06.", "At a charge of −1, it has 4 S at 2.46 to 2.49 Å, where Hg had 4 S at 2.57 Å. At a charge of +1, it has 4 S at 2.32 to 2.48 Å, where Hg had 4 S at 2.57 Å, and lies 0.4 Å off the site, and 2 S atoms have moved 1.1 Å off their sites, and two S have formed a bond of 2.12 Å. At a charge of 0 the defect has the localised hole. 76% of its orbital is on one S. The S's 3 bonds to Mg, of 2.41 Å, lengthen by 0.10 Å, and its bond to Li, of 2.49 Å, lengthens by 0.74 Å. The S moves 0.40 Å relative to those neighbours.", "These energies put the crystal 34 meV per atom above its competing phases of other formulas, so it is taken as level with them, which narrows the chemical potentials' range or fixes them.", "At a charge of 0 the defect can capture an electron from the conduction-band bottom, which frees 2.11 eV. The atoms then move, by 3.3 amu^½ Å in mass-weighted distance, and give 0.81 eV to phonons, so the emission peaks at 1.29 eV. Of that relaxation, 0.19 eV is the correction for the cell's size, mostly for the ions' polarisation beyond it. The motion and its forces are only those within the cell. By the forces that set off that motion, the phonons' mean energy is 29 meV, and so the Huang–Rhys factor is 28. That makes the band 0.36 eV wide at half its height in the cold, and 0.51 eV at 300 K. The two states' parabolas cross 0.52 eV up, which is the classical barrier to capture without light. Any error in HSE06's gap passes into these energies. Stiff modes rule the phonons' mean energy, so the Huang–Rhys factor is a lower bound. In our tests in GaN, this method's emission peaks were 0.15 to 0.9 eV too low.", "By this method a hole also traps itself in the perfect crystal, by 0.22 eV, so no more than the rest of its depth binds it to the defect.", "These numbers aren't settled, and are only for information. Counted from the valence-band top, the runs put the level (+1/0) at 0.17 eV.", "With the Fermi level less than 0.98 eV below the conduction-band bottom its energy is below zero, so it would form until it had pushed the Fermi level back.", "Another form of this crystal is 4 meV per atom lower, so this one may be unstable to a distortion that this supercell can't hold."]}, "run_times": {"this_property": ["Our DFT code, r²SCAN single point (8 atoms, 54 k-points): 3 s on 4 vCPUs (AMD EPYC 9R45).", "Our DFT code, HSE06 single point with band energies (8 atoms, 54 k-points, bands at 2 k-points): 20 s on 16 vCPUs (AMD EPYC).", "Our DFT code, r²SCAN single point with band energies (8 atoms, 5×5×5 k-mesh, bands at 4 k-points): 5 s on 4 vCPUs (Intel Xeon 6975P-C).", "Our DFT code, r²SCAN DFPT Γ-point phonons, permittivity and Born charges with their ground state (8 atoms, 5×5×5 k-mesh, further k-points of its own for the field's response): 23 s on 16 vCPUs (AMD EPYC).", "pydefect, finite-size charge corrections, 20 runs: 2 to 3 s each on 4 vCPUs, summing to 42 s.", "Its runs, timed or not, include those on the perfect crystal, and any on an element, but not those behind its hull of competing phases."]}}